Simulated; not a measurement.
{"formula": "CaFeV(P2O7)2", "space_group": "P1", "property": "electric field gradients and quadrupole couplings", "method": {"name": "r²SCAN+U (U = 2.5 eV on Fe and 1 eV on V)", "program": "dft", "known_error": "In our tests on 74 crystals, none a known magnet or with a U, 83 quadrupole couplings lay typically 10% from the measured ones, but small ones can be far off, and in four salts with nearly degenerate d orbitals Fe's Mössbauer splittings were mostly 1.6 to 3 times too large."}, "notes": ["The gradients are for atoms at rest. Vzz is the tensor's principal value of largest size. A coupling is the size of eQVzz/h, for the isotope's tabulated quadrupole moment Q (Stone, IAEA, INDC(NDS)-0833, 2021). A site's number counts its element's sites in the structure's order.", "The gradients are those of the magnetic state, whose order, uneven filling of the orbitals or slight distortion can give a site a gradient or an asymmetry that the structure's symmetry forbids. Where it makes a site's atoms differ, the largest is given. An NQR line leaves out the hyperfine field of that order, which would split it.", "The remaining notes are on the crystal's structure and ground state.", "In our tests on oxides, the gap in r²SCAN with a U missed measured ones by 0.5 eV on average, and was about as often too wide as too narrow.", "r²SCAN+U can choose the wrong magnetic order, or give one to a crystal that really has none."], "caution": "Some of these results are doubtful; see the notes after them.", "values": {"sites": {"Ca": {"Vzz_1e21_V_per_m2": 3.94, "asymmetry": 0.97, "isotope": "43Ca", "quadrupole_coupling_size_MHz": 3.89, "highest_NQR_line_MHz": 0.749}, "Fe": {"Vzz_1e21_V_per_m2": 2.49, "asymmetry": 0.42}, "V": {"Vzz_1e21_V_per_m2": -8.65, "asymmetry": 0.23, "Vzz_axis": "towards a neighbouring O", "isotope": "51V", "quadrupole_coupling_size_MHz": 10.9, "highest_NQR_line_MHz": 2.32}, "P1": {"Vzz_1e21_V_per_m2": 7.69, "asymmetry": 0.09}, "P2": {"Vzz_1e21_V_per_m2": 3.66, "asymmetry": 0.21}, "P3": {"Vzz_1e21_V_per_m2": 6.37, "asymmetry": 0.42}, "P4": {"Vzz_1e21_V_per_m2": 5.13, "asymmetry": 0.59}, "O1": {"Vzz_1e21_V_per_m2": 8.75, "asymmetry": 0.59, "isotope": "17O", "quadrupole_coupling_size_MHz": 5.42, "highest_NQR_line_MHz": 1.53}, "O2": {"Vzz_1e21_V_per_m2": 10.1, "asymmetry": 0.26, "isotope": "17O", "quadrupole_coupling_size_MHz": 6.23, "highest_NQR_line_MHz": 1.84}, "O3": {"Vzz_1e21_V_per_m2": 9.46, "asymmetry": 0.19, "isotope": "17O", "quadrupole_coupling_size_MHz": 5.86, "highest_NQR_line_MHz": 1.75}, "O4": {"Vzz_1e21_V_per_m2": 9.62, "asymmetry": 0.24, "isotope": "17O", "quadrupole_coupling_size_MHz": 5.95, "highest_NQR_line_MHz": 1.77}, "O5": {"Vzz_1e21_V_per_m2": 9.95, "asymmetry": 0.12, "isotope": "17O", "quadrupole_coupling_size_MHz": 6.16, "highest_NQR_line_MHz": 1.84}, "O6": {"Vzz_1e21_V_per_m2": 9.07, "asymmetry": 0.21, "isotope": "17O", "quadrupole_coupling_size_MHz": 5.61, "highest_NQR_line_MHz": 1.67}, "O7": {"Vzz_1e21_V_per_m2": 9.14, "asymmetry": 0.49, "isotope": "17O", "quadrupole_coupling_size_MHz": 5.66, "highest_NQR_line_MHz": 1.63}, "O8": {"Vzz_1e21_V_per_m2": 9.02, "asymmetry": 0.32, "isotope": "17O", "quadrupole_coupling_size_MHz": 5.58, "highest_NQR_line_MHz": 1.64}, "O9": {"Vzz_1e21_V_per_m2": 13.4, "asymmetry": 0.43, "isotope": "17O", "quadrupole_coupling_size_MHz": 8.32, "highest_NQR_line_MHz": 2.41}, "O10": {"Vzz_1e21_V_per_m2": 9.0, "asymmetry": 0.41, "isotope": "17O", "quadrupole_coupling_size_MHz": 5.57, "highest_NQR_line_MHz": 1.62}, "O11": {"Vzz_1e21_V_per_m2": 8.99, "asymmetry": 0.34, "isotope": "17O", "quadrupole_coupling_size_MHz": 5.56, "highest_NQR_line_MHz": 1.63}, "O12": {"Vzz_1e21_V_per_m2": 9.18, "asymmetry": 0.08, "isotope": "17O", "quadrupole_coupling_size_MHz": 5.68, "highest_NQR_line_MHz": 1.7}, "O13": {"Vzz_1e21_V_per_m2": 9.66, "asymmetry": 0.52, "isotope": "17O", "quadrupole_coupling_size_MHz": 5.98, "highest_NQR_line_MHz": 1.71}, "O14": {"Vzz_1e21_V_per_m2": 11.9, "asymmetry": 0.65, "isotope": "17O", "quadrupole_coupling_size_MHz": 7.39, "highest_NQR_line_MHz": 2.07}}}, "structure": {"cell": {"a": 4.924, "b": 7.002, "c": 8.251, "alpha": 89.84, "beta": 89.7, "gamma": 73.68}, "sites": [["Ca", "1a", -0.0051, -0.0014, 0.0004], ["Fe", "1a", 0.5156, 0.1102, 0.6056], ["V", "1a", 0.094, 0.5499, 0.1203], ["P", "1a", 0.0704, 0.9443, 0.3836], ["P", "1a", 0.5534, 0.7282, 0.8765], ["P", "1a", 0.6793, 0.3434, 0.3068], ["P", "1a", 0.9249, 0.3447, 0.789], ["O", "1a", 0.0269, 0.336, 0.9653], ["O", "1a", 0.1428, 0.7835, 0.2549], ["O", "1a", 0.1566, 0.3104, 0.6658], ["O", "1a", 0.3041, 0.6691, 0.9472], ["O", "1a", 0.3299, 0.0016, 0.4351], ["O", "1a", 0.4461, 0.3614, 0.1821], ["O", "1a", 0.4381, 0.9235, 0.7871], ["O", "1a", 0.5876, 0.3324, 0.4792], ["O", "1a", 0.7213, 0.5634, 0.7537], ["O", "1a", 0.751, 0.1939, 0.7853], ["O", "1a", 0.7618, 0.7522, 0.0077], ["O", "1a", 0.8477, 0.4923, 0.2819], ["O", "1a", 0.8775, 0.9244, 0.5207], ["O", "1a", 0.892, 0.1269, 0.2634]], "relaxed_in": "r²SCAN+U (U = 2.5 eV on Fe and 1 eV on V)", "starting_structure": "a calculated one from the Alexandria database"}, "ground_state": {"method": "r²SCAN+U", "program": "dft", "energy_above_hull_meV_per_atom": 34, "magnetic_order": "ferrimagnetic", "kind_of_order_is_decided_in_this_method": false}, "notes_on_the_results": {"notes": ["By Löwdin's projections, V's d orbitals hold 3.15 electrons, and dxy + dx²−y² − (dxz + dyz)/2 − dz² is −0.70, with z along the axis of Vzz. These counts move charge from anions to cations, so they compare only between sites with like neighbours, and to about 0.03 electron. A positive imbalance makes Vzz more positive, but uneven p orbitals, which aren't counted, often outweigh it.", "Where the asymmetry is near 1, Vzz's sign and axis say little.", "The remaining notes are on the crystal's structure and ground state.", "Another structure of this formula, one from the Materials Project in space group P1 too but with its atoms arranged differently, lies 15 meV per atom below the crystal.", "The magnetic order is undecided, since the lowest states are too close to rank with confidence.", "The electrons with a U may settle in several states, and this is the lowest that a search found in this cell."]}, "run_times": {"this_property": ["r²SCAN+U single point with electric field gradients (21 atoms, 180 k-points, spin-polarised): 94 s on 16 vCPUs (AMD EPYC).", "r²SCAN+U single point (21 atoms, 180 k-points, spin-polarised): 2.8 min on 16 vCPUs (AMD EPYC).", "Together these used 70 vCPU-minutes."]}}